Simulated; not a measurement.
{"formula": "Ga2TeSe2", "space_group": "I4_1md", "property": "vacancy", "of": {"defect": "Ga vacancy", "charge": 0}, "method": {"name": "r²SCAN+rVV10 supercell, relaxed in a fixed cell", "program": "dft", "known_error": "In 25 pure metals the vacancy's energy was 0.3 eV from the measured one on average and up to 1.1 eV off, and five vacancies other than O's in compounds with a gap were 0.2 to 1.1 eV too low; no alloy or metallic compound was checked, and of magnetic compounds only two oxides, whose O vacancies were 0.3 and 0.9 eV too high."}, "notes": ["It is in a supercell of 60 atoms that repeats every 12.7 Å.", "In the compound the chemical potential of Ga is at most its element's, and wherever it is lower, the vacancy costs less by as much.", "Only the neutral defect was calculated, though in a crystal with a gap a charged one may cost less.", "The values leave out spin–orbit coupling.", "The remaining notes are on the crystal's structure and ground state.", "The gap in r²SCAN+rVV10 is typically 20 to 30% too narrow, by our tests.", "With spin–orbit coupling a gap in r²SCAN+rVV10 is usually too narrow, so it needn't be nearer the real one than the gap without."], "values": {"formation_energy_with_its_atom_put_in_its_element_eV": 2.96, "the_same_with_no_atom_moved_eV": 4.26, "element_as": "α-Ga (space group Cmce)", "change_of_net_moment_muB": 1.0}, "structure": {"cell": {"a": 7.279, "c": 10.672}, "sites": [["Ga", "8b", 0, 0.2252, 0], ["Te", "4a", 0, 0, 0.5994], ["Se", "8b", 0, 0.2497, 0.2256]], "relaxed_in": "r²SCAN+rVV10", "starting_structure": "a calculated one from the Materials Project"}, "ground_state": {"method": "r²SCAN+rVV10", "program": "dft", "energy_above_hull_meV_per_atom": 0, "magnetic_order": "none"}, "notes_on_the_results": {"notes": ["Relaxing moves the nearest atoms: 3 Se by 0.02 to 0.57 Å inwards; 1 Te by 0.84 Å inwards. The only distance that shortens by 0.4 Å or more, to under 3.6 Å, is Se–Te, from 4.41 to 2.59 Å.", "The crystal's gap in r²SCAN+rVV10 is 2.02 eV, and the vacancy leaves 1.0 empty states in it, about 0.4 eV above the valence band. Further empty levels lie down to about 0.3 eV under the conduction band.", "A learned potential (PET-OMat) gave DFT its first guess, and found no other low minimum by pushing the atoms around this vacancy. From the undistorted crystal, DFT reached the same energy. Seven further starting structures for DFT had a new bond between two of the vacancy's anions, or one anion moved into the empty site. Those gave no clearly lower form. Also relaxed: the same site from a starting structure with bonded anions, 0.56 eV higher (its largest move is Se's 0.71 Å and its shortest new contact is Se–Se at 2.42 Å); the same site from a starting structure with an anion in the empty site, 0.88 eV higher (its largest move is Se's 1.79 Å and its shortest new contact is Se–Te at 2.55 Å)."]}, "run_times": {"this_property": ["The learned potential PET-OMat, relaxations of a supercell with a vacancy (59 atoms, 1 defect position): 51 s on 16 vCPUs (AMD EPYC).", "r²SCAN+rVV10 relaxation in a fixed cell, 19 runs (8 k-points): from 78 s (60 atoms, 5 steps) to 3.0 min (59 atoms, spin-polarised, 6 steps) on 16 vCPUs, summing to 42 min.", "r²SCAN+rVV10 single point, 20 runs (59 atoms, spin-polarised): from 62 s (8 k-points) to 2.9 min (18 k-points) on 16 vCPUs (AMD EPYC), summing to 29 min.", "r²SCAN+rVV10 single point, 2 runs (10 atoms): 21 s (48 k-points) and 31 s (108 k-points) on 4 vCPUs (Intel Xeon).", "Together these used 19 vCPU-hours.", "Its runs, timed or not, include those on the perfect crystal, but not any shared ones behind its element's energy."]}}